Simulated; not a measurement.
{"formula": "Y2Ni2Zn", "space_group": "Immm", "property": "electric field gradients and quadrupole couplings", "method": {"name": "r²SCAN", "program": "our DFT code", "known_error": "In our tests on 74 crystals, 83 quadrupole couplings of various elements lay typically 10% from the measured ones, and within 25% four times in five, though small ones can be far off."}, "notes": ["The gradients are for atoms at rest. Vzz is the tensor's principal value of largest size. A coupling is the size of eQVzz/h, for the isotope's tabulated quadrupole moment Q (Stone, IAEA, INDC(NDS)-0833, 2021).", "The gradient at Ni is less sure than the known error says. In our repeats of gradients over 0.3 × 10²¹ V/m² that passed our other checks, our DFT code's and VASP's sizes differed by over a quarter at 17 of 48 sites of Ni and 12 of 44 of Ir, against 4% of all others."], "caution": "Some of these results are doubtful; see the notes after them.", "values": {"sites": {"Y": {"Vzz_1e21_V_per_m2": 4.33, "asymmetry": 0.14}, "Ni": {"Vzz_1e21_V_per_m2": 5.54, "asymmetry": 0.14, "isotope": "61Ni", "quadrupole_coupling_size_MHz": 21.7, "highest_NQR_line_MHz": 10.9}, "Zn": {"Vzz_1e21_V_per_m2": 7.31, "asymmetry": 0.58, "Vzz_axis": "along c", "isotope": "67Zn", "quadrupole_coupling_size_MHz": 21.6, "highest_NQR_line_MHz": 6.11}}}, "structure": {"cell": {"a": 4.216, "b": 5.349, "c": 8.104}, "sites": [["Y", "4i", 0, 0, 0.297], ["Ni", "4g", 0, 0.27, 0], ["Zn", "2b", 0, 0.5, 0.5]], "relaxed_in": "r²SCAN", "starting_structure": "a calculated one from the Alexandria database"}, "ground_state": {"method": "r²SCAN", "program": "our DFT code", "energy_above_hull_meV_per_atom": 0, "magnetic_order": "none"}, "notes_on_the_results": {"notes": ["At Y and Ni, a coarser mesh of k-points may change the gradient by up to a quarter, or by 0.04 × 10²¹ V/m² where it is small.", "The remaining notes are on the crystal's structure and ground state.", "Learned potentials relaxed some other structures of this formula and put them higher, and DFT didn't calculate them, so one may still be lower."]}, "run_times": {"this_property": ["Our DFT code, r²SCAN single point with electric field gradients (5 atoms, 4,608 k-points): 19 s on 16 vCPUs (AMD EPYC).", "Our DFT code, r²SCAN single point with electric field gradients (5 atoms, 2,025 k-points): 23 s on 4 vCPUs (AMD EPYC).", "Together these used 6.6 vCPU-minutes."]}}